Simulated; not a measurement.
{"formula": "Ba2NiBiN", "space_group": "P4/mmm", "property": "plasma frequency and Fermi velocity", "method": {"name": "r²SCAN+rVV10", "program": "The DFT code and BoltzTraP2 26.3.1", "known_error": "In our tests on 28 metals, its plasma frequencies missed the measured ones by 13% in the median and were mostly too high, most of all in the magnets Fe and FeSn, at 1.7 and 2.6 times the measured."}, "notes": ["BoltzTraP2 interpolated the bands from 385 irreducible k-points. The sums over the Fermi surface are at 300 K, without spin–orbit coupling. The plasma frequency is Drude's, unscreened. All electrons are taken to have one mean free path λ, which isn't calculated. Correlations that make electrons heavier are left out."], "caution": "Some of these results are doubtful; see the notes after them.", "structure": {"cell": {"a": 6.087, "c": 3.534}, "sites": [["Ba", "2e", 0, 0.5, 0.5], ["Ni", "1a", 0, 0, 0], ["Bi", "1c", 0.5, 0.5, 0], ["N", "1b", 0, 0, 0.5]], "relaxed_in": "r²SCAN+rVV10", "starting_structure": "a calculated one from the Alexandria database"}, "values": {"plasma_frequency_eV": 3.97, "rms_fermi_velocity_1e5_m_per_s": 6.92, "resistivity_times_mean_free_path_1e-16_ohm_m2": 23.2, "lowest_plasma_frequency_eV": 0.89, "highest_plasma_frequency_eV": 6.77, "resistivity_times_mean_free_path_along_best_axis_1e-16_ohm_m2": 8.11, "resistivity_times_mean_free_path_along_worst_axis_1e-16_ohm_m2": 345}, "ground_state": {"method": "r²SCAN+rVV10", "program": "dft", "energy_above_hull_meV_per_atom": 94, "magnetic_order": "none"}, "notes_on_the_results": {"notes": ["The plasma frequency is 0.89 eV in the ab plane and 6.77 along c, with a root mean square of 3.97. On their own k-mesh, these sums have 0.33 states per eV and atom at the Fermi level.", "The resistivity times λ is 345 × 10⁻¹⁶ Ω m² in the ab plane and 8.11 along c, with a harmonic mean of 23.2.", "Its free electrons move almost only along one direction. Such a metal often opens a gap by a Peierls distortion, which needs a larger cell or less symmetry than the relaxation allows."]}, "run_times": {"this_property": ["r²SCAN+rVV10 single point with band energies, 2 runs (5 atoms, 350 k-points): 10 s (bands at 165 k-points) and 13 s (bands at 74 k-points) on 4 vCPUs (AMD EPYC).", "r²SCAN+rVV10 single point with band energies, 3 runs (5 atoms, 350 k-points): from 7 s (bands at 385 k-points) to 8 s (bands at 320 k-points) on 16 vCPUs (AMD EPYC), summing to 23 s.", "BoltzTraP2, band interpolation and Boltzmann transport, 3 runs (5 atoms): from 5 s (4 bands, 165 irreducible k-points) to 7 s (4 bands, 74 irreducible k-points) on 4 vCPUs (AMD EPYC), summing to 18 s.", "Together these used 8.9 vCPU-minutes."]}}